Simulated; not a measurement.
{"formula": "Bi2ScRhO6", "space_group": "P2_1/c", "property": "effective masses", "method": {"name": "r²SCAN without spin–orbit coupling or phonons, as the bare bands' conductivity masses, averaged over each edge's carriers at 300 K", "program": "The DFT code and BoltzTraP2 26.3.1", "known_error": "We have no test on the edges of a gap that may lie between d levels, whose masses depend strongly on the functional."}, "notes": ["A carrier's mass is the harmonic mean over directions.", "The distance to the next band is the least at one k-point, among the states within 0.1 eV of the edge.", "Spin–orbit coupling on its heavy atoms can change the masses markedly.", "Coordinates of k are in the reciprocal axes of the conventional cell.", "The remaining notes are on the crystal's structure and ground state.", "In our tests on compounds of Rh, Ir, Pd, Pt or Au with oxygen or a halogen, the gap in r²SCAN was typically 30 to 50% narrower than HSE06's, which may itself be too wide.", "With spin–orbit coupling a gap in r²SCAN is usually too narrow, so it needn't be nearer the real one than the gap without."], "values": {"electron_mass_mₑ": 0.88, "electron_masses_by_direction_mₑ": {"along b": 0.68, "at 5° from c": 0.71, "at 5° from the normal to the bc plane": 1.9}, "electron_density_of_states_mass_mₑ": 0.96, "effective_density_of_conduction_states_at_300_K_per_cm3": 2.3e+19, "conduction_bottom_at": "Γ", "distance_to_the_next_conduction_band_eV": 0.0, "hole_mass_mₑ": 1.6, "hole_masses_by_direction_mₑ": {"along b": 1.3, "at 8° from the normal to the bc plane": 1.4, "at 8° from c": 2.2}, "hole_density_of_states_mass_mₑ": 3.2, "effective_density_of_valence_states_at_300_K_per_cm3": 1.4e+20, "valence_top_at": "zone-boundary point k = (0.5, 0, 0)", "distance_to_the_next_valence_band_eV": 0.0}, "structure": {"cell": {"a": 5.473, "b": 5.806, "c": 9.546, "beta": 124.01}, "sites": [["Bi", "4e", 0.2578, 0.0514, 0.7464], ["Sc", "2a", 0, 0, 0], ["Rh", "2d", 0.5, 0, 0.5], ["O", "4e", 0.1436, 0.0325, 0.2549], ["O", "4e", 0.2288, 0.6881, 0.0447], ["O", "4e", 0.3661, 0.1963, 0.0508]], "relaxed_in": "r²SCAN", "starting_structure": "a calculated one from the Alexandria database"}, "ground_state": {"method": "r²SCAN", "program": "dft", "energy_above_hull_meV_per_atom": 35, "magnetic_order": "none"}, "run_times": {"this_property": ["r²SCAN single point with band energies, 6 runs (20 atoms, 36 k-points): from 9 s (bands at 67 k-points) to 24 s (bands at 320 k-points) on 16 vCPUs (AMD EPYC), summing to 97 s.", "BoltzTraP2, band interpolation and Boltzmann transport (20 atoms, 8 bands, 663 irreducible k-points): 30 s on 4 vCPUs (Intel Xeon).", "Together these used 28 vCPU-minutes."]}}